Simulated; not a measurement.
{"formula": "FeNi6Pd", "space_group": "P4/mmm", "property": "magnetocrystalline anisotropy and orbital moments", "method": {"name": "r²SCAN with spin–orbit coupling, in the projected form, by second variation, summed by tetrahedra", "program": "dft", "known_error": "On 20 ferromagnetic metals in our tests, given their measured structures and orders, it had the measured easy direction for 16 and the anisotropy constant within a factor of two for 10, but another order can reverse its sign. r²SCAN has no unique form for spins that can tilt. On 60 random magnets with small cells, in the DFT code but with smearing, older PAW data and coarser k-meshes, the spin–orbit part in its multicollinear form, which we trust less, differed from the projected form's by a median of 21%, and had the other sign for 6. In the projected form, second variation came within 10% of self-consistent runs for 56 of the 58 of those that had both."}, "notes": ["The anisotropy is for 0 K, and includes the dipolar energy. We haven't tested the orbital moments against measurements.", "An element's sites are numbered as they come in the structure.", "The remaining notes are on the crystal's structure and ground state.", "r²SCAN puts the magnetic metals Cr, Fe and Co too low in energy beside many of their compounds, so one that has been made can seem unstable, most of all where that element is among its competing phases.", "r²SCAN can give a metal moments that are too large, or that the real one lacks, and can choose the wrong order."], "caution": "Some of these results are doubtful; see the notes after them.", "structure": {"cell": {"a": 3.566, "c": 7.092}, "sites": [["Fe", "1a", 0, 0, 0], ["Ni", "1c", 0.5, 0.5, 0], ["Ni", "1d", 0.5, 0.5, 0.5], ["Ni", "4i", 0, 0.5, 0.2398], ["Pd", "1b", 0, 0, 0.5]], "relaxed_in": "r²SCAN", "starting_structure": "a calculated one from the Alexandria database"}, "values": {"anisotropy_constant_MJ_per_m3": -0.024, "anisotropy_energy_meV_per_magnetic_atom": -0.0019, "easy_plane_at_right_angles_to": "c", "direction_is_clear_of_the_k_point_error": false, "spin_magnetisation_T": 0.98, "orbital_moments_μB": {"spins along c": {"Fe": 0.049, "Ni1": 0.044, "Ni2": 0.055, "Ni3": 0.05, "Pd": 0.034}, "spins along a": {"Fe": 0.052, "Ni1": 0.045, "Ni2": 0.053, "Ni3": 0.05, "Pd": 0.024}}}, "ground_state": {"method": "r²SCAN", "program": "dft", "energy_above_hull_meV_per_atom": 36, "magnetic_order": "ferromagnetic"}, "notes_on_the_results": {"notes": ["Spin–orbit coupling is added to the collinear state by second variation. In r²SCAN the spin moments within atomic spheres are Fe 3.13, Ni1 0.82, Ni2 0.80, Ni3 0.80, Pd 0.20 μB. The magnetic atoms are taken to be those of Fe, Ni1, Ni2 and Ni3.", "The spins come out lying in the plane at right angles to c. Along c they cost 0.0019 meV per magnetic atom more, so K = −0.024 MJ/m³, to within about 0.060 from the k-points and how they are summed. K is too near its error, so which direction is easier isn't settled.", "In meV per magnetic atom, the energy along a less that along c is made of −0.0033 from spin–orbit coupling in second variation with smearing, +0.0070 from removing the smearing and −0.0056 from the dipolar fields between the atoms (without a sample's shape). Half the change in each element's spin–orbit energy is Fe −0.0166, Ni −0.0257, Pd +0.0394. That splits what two elements cause together equally between them, and would add up to the first part if second order were exact. The shares leave out what removing the smearing adds, so they are at best a rough guide to which element causes the anisotropy.", "Orbital moments are means over a site's atoms, projected on orthogonalised (Löwdin) atomic orbitals, in second variation, and positive where parallel to the atom's spin.", "The anisotropy field 2|K|/M would be 0.061 T, but no field, magnetic hardness or energy product is given as a value, since K's sign isn't settled.", "The elements' parts nearly cancel, so second variation may be far off a self-consistent result.", "The dipolar part is summed over the spin density of the run without spin–orbit coupling. It leaves out each atom's field on itself, taking an atom to be all the points that lie nearest to it.", "In its projected form, r²SCAN sees the spin density only along the direction that is being tested, so a tilt of the spins away from that direction has no exchange field.", "The finest k-mesh has 3,456 points. The directions' energies are summed on it by tetrahedra, which have no smearing but converge more slowly with the k-mesh. The density, the spin and orbital moments and the elements' shares have a Gaussian smearing of 0.1 eV. The PAW data and the cutoff, of 561 eV, are the defaults of the DFT code."]}, "run_times": {"this_property": ["r²SCAN single point (8 atoms, 432 k-points, spin-polarised): 18 s on 4 vCPUs (Intel Xeon).", "NumPy and SciPy, dipolar sum over the spin density: 2 s on 4 vCPUs (Intel Xeon).", "r²SCAN single point with force-theorem magnetic anisotropy, continued from the converged state (8 atoms, 432 k-points, 3,456-point k-mesh for the non-self-consistent bands, spin-polarised): 2.5 min on 4 vCPUs (Intel Xeon).", "Together these used 11 vCPU-minutes."]}}